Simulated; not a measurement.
{"formula": "SiSb", "space_group": "C2/m", "property": "one free layer's structure and bands, and the energy to peel it off the crystal", "method": {"name": "r²SCAN+rVV10, with HSE06 for the gap that is marked so", "program": "dft", "known_error": "In our tests its exfoliation energies lay within the wide scatter of measurements for three crystals and 35% under the one measurement for a fourth, the gaps of 11 monolayers were on average a fifth narrower than tunnelling spectra give on a substrate (which itself narrows them), and the ionisation energies of three dichalcogenides were within 0.15 eV of the usual values on a substrate, so that with the narrow gaps their affinities came out 0.4 to 0.6 eV too large, while wide-gap BN's ionisation energy was 1.5 eV too small. Those tests were all without HSE06."}, "notes": ["Here k is in the reciprocal vectors of the layer's cell.", "The layer's other figures leave out spin–orbit coupling.", "The layer was relaxed with about 14 Å of vacuum between its images, keeping its symmetry, and wasn't tested for distortions or unstable vibrations. Its cell is converged to about 0.3% by its stress, with any steps made between relaxations in fixed cells.", "The space group and the ground state are the bulk crystal's, as are the sizes of the errors in the later notes, though their warnings about the method hold for the layer too.", "The remaining notes are on the crystal's structure and ground state.", "Without spin–orbit coupling, a narrow gap in r²SCAN+rVV10 of a compound of Sb, Te, Hg or Tl can be too wide as well as too narrow."], "caution": "Some of these results are doubtful; see the notes after them.", "values": {"exfoliation_energy_meV_per_Å2": 16.7, "exfoliation_energy_meV_per_atom": 64, "layer_band_gap_eV": 1.57, "layer_gap_is_direct": false, "layer_least_direct_gap_eV": 1.72, "layer_valence_top_at": "k = (0, 0.5)", "layer_conduction_bottom_at": "Γ", "layer_band_gap_hse06_eV": 1.89, "layer_band_gap_with_spin_orbit_eV": 1.49, "layer_ionisation_energy_eV": 5.35, "layer_electron_affinity_eV": 3.78, "layer_magnetic_order": "none", "layer_thickness_between_outermost_nuclei_Å": 4.99, "layer_strain_when_freed_percent": {"least": -1.0, "greatest": -0.8}, "layer_spacing_in_the_crystal_Å": 7.32, "shortest_contact_between_layers_Å": 3.86}, "structure": {"free_layer": {"layer_group_in_its_standard_setting": "c2/m11", "cell": {"a": 3.976, "b": 11.516, "gamma": 99.94}, "columns": ["element", "x", "y", "height_Å"], "atoms": [["Si", 0.6786, 0.3573, -1.256], ["Si", 0.3232, 0.6464, -1.077], ["Si", 0.0496, 0.0991, -0.3], ["Si", 0.9504, 0.9009, 0.3], ["Si", 0.6768, 0.3536, 1.077], ["Si", 0.3214, 0.6427, 1.256], ["Sb", 0.2276, 0.4553, -2.493], ["Sb", 0.5685, 0.137, -1.923], ["Sb", 0.8878, 0.7756, -1.888], ["Sb", 0.1122, 0.2244, 1.888], ["Sb", 0.4315, 0.863, 1.923], ["Sb", 0.7724, 0.5447, 2.493]], "relaxed_in": "r²SCAN+rVV10"}, "bulk_crystal": {"cell": {"a": 16.973, "b": 4.007, "c": 10.246, "beta": 105.28}, "sites": [["Si", "4i", 0.0622, 0, 0.0832], ["Si", "4i", 0.2675, 0, 0.7067], ["Si", "4i", 0.3685, 0, 0.5909], ["Sb", "4i", 0.0334, 0, 0.3224], ["Sb", "4i", 0.3335, 0, 0.3285], ["Sb", "4i", 0.3489, 0, 0.9593]], "relaxed_in": "r²SCAN+rVV10", "starting_structure": "a guess, made by putting other elements into a known structure and scaling its cell"}}, "ground_state": {"method": "r²SCAN+rVV10", "program": "dft", "energy_above_hull_meV_per_atom": 105, "magnetic_order": "none"}, "notes_on_the_results": {"notes": ["Where the edges lie is less sure than the gap, since other valleys may come close.", "In HSE06, by the DFT code, at the same positions and without spin–orbit coupling, the layer's gap is 1.89 eV, indirect by 0.15 eV. The crystal's gap in HSE06 is 0.95 eV.", "In the DFT code's r²SCAN+rVV10, the layer's gap is 1.49 eV with spin–orbit coupling and 1.57 eV without.", "The shortest contact between the crystal's layers is Sb–Sb, which may be partly a chemical bond, unlike those in the van der Waals crystals of our tests."]}, "run_times": {"this_property": ["r²SCAN+rVV10 single point, 11 runs (12 atoms, 120 k-points): 8 to 12 s each on 16 vCPUs (AMD EPYC), summing to 1.8 min.", "r²SCAN+rVV10 single point, 3 runs (12 atoms, cell with vacuum): from 15 s (12 k-points) to 19 s (24 k-points) on 4 vCPUs (AMD EPYC), summing to 50 s.", "r²SCAN+rVV10 relaxation in a fixed cell, 4 runs (12 atoms, 24 k-points, cell with vacuum): from 12 s to 14 s (both of those: 4 steps) on 16 vCPUs (AMD EPYC), summing to 54 s.", "r²SCAN+rVV10 single point with band energies, 4 runs (12 atoms, 12 k-points): from 14 s (bands at 26 k-points) to 26 s (bands at 50 k-points, cell with vacuum) on 16 vCPUs (AMD EPYC), summing to 75 s.", "HSE06 single point with band energies (12 atoms, 12 k-points, bands at 4 k-points): 43 s on 32 vCPUs (AMD EPYC).", "HSE06 single point with band energies (12 atoms, 60 k-points, bands at 7 k-points): 35 s on 16 vCPUs (AMD EPYC).", "r²SCAN+rVV10+SOC single point with band energies (12 atoms, 12 k-points, bands at 13 k-points, cell with vacuum): 29 s on 16 vCPUs (AMD EPYC).", "Together these used 1.8 vCPU-hours."]}}